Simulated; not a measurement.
{"conductor": "Cu (fcc)", "boundary": "Σ11 (554)/(-1-18)[1-10] asymmetric tilt boundary", "disorientation_deg": 50.5, "series": ["The resistance of grain boundaries in Cu (fcc): the misorientation of the (113) twin, on other planes through [1-10]", "The resistance of the Σ11 (554)/(-1-18)[1-10] asymmetric tilt boundary in cubic conductors"], "method": "Landauer transmission at zero bias between two semi-infinite perfect crystals, from plane-wave PAW DFT in our DFT code, in r²SCAN, PBEsol and LAK (the meta-GGA of Lebeda, Aschebrock and Kümmel), all on one structure. The junction's potential comes from a slab of 266 atoms, with about 15 Å or more of each crystal, k-points that span 38 Å or more, a Gaussian smearing of 0.1 eV and no search for lower electronic states. Each crystal's potential comes from a bulk run of its own. The plane waves fade out smoothly around 450 eV in r²SCAN, 360 eV in PBEsol and 570 eV in LAK. The conductance per area, G, is averaged over the electrons' energies at 300 K, with the atoms at rest, and is summed over 967 inequivalent k-points in r²SCAN, which the program refined. With G₁ and G₂ the perfect crystals' ballistic conductances, the specific resistance is 1/G − (1/G₁ + 1/G₂)/2, a formula that takes the arriving electrons' directions to be randomised. 1 fΩ m² is 10⁻¹⁵ Ω m². In r²SCAN, PBEsol and LAK we left out the program's second self-consistent run, at 300 K and on refined k-points.", "structure_found_by": "The clean boundary is flat, ordered and at 0 K. 7,450 trials on interatomic potentials, ranked by the learned potential PET-MAD, proposed its forms. r²SCAN relaxed the best in a periodic bicrystal, whose boundaries are about 17 Å apart, and this is the lowest that ended soundly, or the simplest that ties with it. It was then set between two perfect crystals at r²SCAN's lattice, which were held at the offset of that bicrystal's grains, and r²SCAN relaxed the 29 Å between them again, in a slab with about 7 Å or more of each.", "tests": "On 15 ordered grain boundaries in 11 conductors, 25 Å of each crystal in the slab changed the resistance by at most 0.5%. Relaxing a region about 10 Å thicker around each of those boundaries changed its resistance by at most 2%. As a second code, SIESTA with TBtrans repeated 200 of our smaller ordered boundaries in PBEsol, on the same structures and by the same formula. Of those, 95 had a guest, and 183 were drawn at random. It gave no result on 2 more. Our DFT code's whole resistance differed from SIESTA's by a median 1.3%, and by at most 20%.", "lab_check": "This method missed its lab check. As a share of what measured polycrystals show for each boundary crossed, which is itself uncertain by up to twofold, the median resistance of clean coincidence boundaries was about 90% in Al, 20% in Cu and 20% in Ni. Against less certain measurements it was about 50% in Au and 80% in Mo. Aluminium's coherent twin resisted 9 times as much as in its one measurement, in each of two programs. Earlier studies by this method missed too, as real boundaries in bulk metals resisted more than the calculated ones.", "doubts": ["Some of these results are doubtful; see the notes after them."], "results": {"r²SCAN": {"specific_resistance_fOhm_m2": 0.154, "conductance_per_fOhm_m2": 0.9542, "perfect_crystal's_ballistic_conductance_per_fOhm_m2": {"lower grain": 1.12, "upper grain": 1.12}, "percent_of_channels_reflected": {"lower grain": 14.5, "upper grain": 15.0}, "percent_that_must_reflect_for_want_of_a_channel_at_the_same_wavevector_of_this_cell": {"lower grain": 5.0, "upper grain": 6.0}, "program's_estimate_of_the_k_sum's_error_in_the_conductance_percent": 0.2}, "PBEsol": {"specific_resistance_fOhm_m2": 0.154, "conductance_per_fOhm_m2": 0.9553, "perfect_crystal's_ballistic_conductance_per_fOhm_m2": {"lower grain": 1.11, "upper grain": 1.12}, "percent_of_channels_reflected": {"lower grain": 14.3, "upper grain": 15.1}, "percent_that_must_reflect_for_want_of_a_channel_at_the_same_wavevector_of_this_cell": {"lower grain": 5.0, "upper grain": 6.0}, "program's_estimate_of_the_k_sum's_error_in_the_conductance_percent": 0.2}, "LAK": {"specific_resistance_fOhm_m2": 0.158, "conductance_per_fOhm_m2": 0.9497, "perfect_crystal's_ballistic_conductance_per_fOhm_m2": {"lower grain": 1.12, "upper grain": 1.12}, "percent_of_channels_reflected": {"lower grain": 14.8, "upper grain": 15.1}, "percent_that_must_reflect_for_want_of_a_channel_at_the_same_wavevector_of_this_cell": {"lower grain": 5.0, "upper grain": 6.0}, "program's_estimate_of_the_k_sum's_error_in_the_conductance_percent": 0.3}}, "range_across_methods_as_percent_of_their_mean": 2.6, "resistivity_that_one_such_boundary_across_a_line_every_10_nm_would_add_uOhm_cm": {"r²SCAN": 1.54, "PBEsol": 1.54, "LAK": 1.58}, "the_boundary": {"about": "In r²SCAN, for the clean boundary in the periodic bicrystal. A bond joins atoms within 3.05 Å. An atom is disturbed if its neighbours lie, as a root mean square, over a tenth of the shortest bond from their places in either grain. The grains are distorted even in their middles, so the bicrystal's two boundaries interact. ", "lattice_constants_A": [3.576, 3.576, 3.576], "energy_J_m2": 0.67, "excess_volume_A3_per_A2": 0.15, "repeat's_area_A2": 51.9, "the_boundary's_plane_is": "no mirror or glide plane", "disturbed_atoms_per_nm2": 44.3, "net_bonds_missing_per_nm2": 9.6, "shortest_distances_A": {"bicrystal": {"Cu–Cu": 2.32}, "bulk": {"Cu–Cu": 2.53}}}, "its_electrons": {"method": "r²SCAN", "percent_reflected_at_0.15_eV_below_the_Fermi_level_at_it_and_0.15_eV_above": [14, 15, 15], "least_and_most_Bader_charge_e": {"between_the_crystals": {"Cu": [-0.05, 0.03]}, "in_the_lower_crystal": {"Cu": 0.0}}}, "structure": {"repeat_in_the_plane_A": [[2.5284, 0.0, 0.0], [0.0, 20.5406, 0.0]], "lower_crystal": {"fills_the_heights_below_A": 1.728, "vectors_A": [[-2.5284, 0.0, 0.0], [0.0, -20.5406, 0.0], [1.2642, 2.1785, 0.2201]], "atoms_A": [["Cu", 1.264, 0.0, 7.78]]}, "atoms_between_A": [["Cu", 0.0, 2.803, 1.838], ["Cu", 1.264, 4.976, 2.066], ["Cu", 0.0, 7.149, 2.287], ["Cu", 1.264, 9.323, 2.504], ["Cu", 0.0, 11.501, 2.717], ["Cu", 1.264, 13.684, 2.93], ["Cu", 0.0, 15.871, 3.145], ["Cu", 1.264, 18.058, 3.361], ["Cu", 0.0, 20.245, 3.587], ["Cu", 1.264, 1.882, 3.818], ["Cu", 0.0, 4.049, 4.057], ["Cu", 1.264, 6.217, 4.283], ["Cu", 0.0, 8.388, 4.498], ["Cu", 1.264, 10.563, 4.705], ["Cu", 0.0, 12.743, 4.909], ["Cu", 1.264, 14.932, 5.113], ["Cu", 0.0, 17.128, 5.323], ["Cu", 1.264, 19.32, 5.545], ["Cu", 0.0, 0.961, 5.791], ["Cu", 1.264, 3.124, 6.047], ["Cu", 0.0, 5.289, 6.281], ["Cu", 1.264, 7.455, 6.499], ["Cu", 0.0, 9.629, 6.7], ["Cu", 1.264, 11.805, 6.898], ["Cu", 0.0, 13.989, 7.085], ["Cu", 1.264, 16.188, 7.281], ["Cu", 0.0, 18.392, 7.498], ["Cu", 1.264, 0.039, 7.749], ["Cu", 0.0, 2.201, 8.035], ["Cu", 1.264, 4.365, 8.279], ["Cu", 0.0, 6.528, 8.506], ["Cu", 1.264, 8.702, 8.699], ["Cu", 0.0, 10.874, 8.898], ["Cu", 1.264, 13.05, 9.075], ["Cu", 0.0, 15.235, 9.239], ["Cu", 1.264, 17.447, 9.435], ["Cu", 0.0, 19.651, 9.688], ["Cu", 1.264, 1.27, 10.012], ["Cu", 0.0, 3.444, 10.271], ["Cu", 1.264, 5.603, 10.519], ["Cu", 0.0, 7.788, 10.7], ["Cu", 1.264, 9.956, 10.903], ["Cu", 0.0, 12.133, 11.08], ["Cu", 1.264, 14.298, 11.237], ["Cu", 0.0, 16.472, 11.359], ["Cu", 1.264, 18.703, 11.594], ["Cu", 0.0, 0.3, 11.974], ["Cu", 1.264, 2.519, 12.244], ["Cu", 0.0, 4.679, 12.546], ["Cu", 1.264, 6.894, 12.693], ["Cu", 0.0, 9.066, 12.92], ["Cu", 1.264, 11.25, 13.08], ["Cu", 0.0, 13.436, 13.266], ["Cu", 1.264, 15.588, 13.383], ["Cu", 0.0, 17.689, 13.431], ["Cu", 1.264, 19.773, 13.969], ["Cu", 0.0, 1.492, 14.131], ["Cu", 1.264, 3.746, 14.602], ["Cu", 0.0, 6.026, 14.67], ["Cu", 1.264, 8.188, 14.939], ["Cu", 0.0, 10.397, 15.096], ["Cu", 1.264, 12.559, 15.24], ["Cu", 0.0, 14.936, 15.41], ["Cu", 0.0, 17.944, 15.719], ["Cu", 0.0, 20.436, 16.023], ["Cu", 0.0, 2.36, 16.373], ["Cu", 0.0, 4.775, 16.7], ["Cu", 0.0, 7.285, 16.974], ["Cu", 1.264, 9.529, 17.073], ["Cu", 1.264, 16.351, 17.149], ["Cu", 1.264, 13.801, 17.254], ["Cu", 0.0, 11.679, 17.415], ["Cu", 1.264, 18.925, 17.597], ["Cu", 1.264, 0.864, 17.959], ["Cu", 1.264, 3.322, 18.336], ["Cu", 1.264, 5.787, 18.641], ["Cu", 0.0, 15.011, 18.882], ["Cu", 1.264, 8.191, 19.073], ["Cu", 0.0, 17.426, 19.108], ["Cu", 1.264, 10.647, 19.368], ["Cu", 0.0, 19.897, 19.528], ["Cu", 1.264, 13.076, 19.75], ["Cu", 0.0, 1.82, 19.918], ["Cu", 0.0, 4.292, 20.283], ["Cu", 0.0, 6.728, 20.672], ["Cu", 1.264, 15.913, 20.713], ["Cu", 0.0, 9.204, 21.036], ["Cu", 1.264, 18.362, 21.067], ["Cu", 0.0, 11.658, 21.409], ["Cu", 1.264, 0.289, 21.479], ["Cu", 0.0, 14.123, 21.843], ["Cu", 1.264, 2.765, 21.871], ["Cu", 1.264, 5.228, 22.265], ["Cu", 0.0, 16.786, 22.603], ["Cu", 1.264, 7.703, 22.644], ["Cu", 1.264, 10.171, 23.035], ["Cu", 0.0, 19.273, 23.019], ["Cu", 1.264, 12.634, 23.439], ["Cu", 0.0, 1.217, 23.431], ["Cu", 1.264, 15.104, 23.906], ["Cu", 0.0, 3.697, 23.835], ["Cu", 0.0, 6.179, 24.23], ["Cu", 1.264, 17.686, 24.526], ["Cu", 0.0, 8.653, 24.625], ["Cu", 1.264, 20.191, 24.966], ["Cu", 0.0, 11.124, 25.034], ["Cu", 1.264, 2.144, 25.386], ["Cu", 0.0, 13.587, 25.466], ["Cu", 1.264, 4.635, 25.793], ["Cu", 0.0, 16.065, 25.934], ["Cu", 1.264, 7.119, 26.201], ["Cu", 0.0, 18.607, 26.47], ["Cu", 1.264, 9.595, 26.612], ["Cu", 0.0, 0.576, 26.914], ["Cu", 1.264, 12.064, 27.039], ["Cu", 0.0, 3.077, 27.337], ["Cu", 1.264, 14.535, 27.481], ["Cu", 0.0, 5.569, 27.754], ["Cu", 1.264, 17.021, 27.937], ["Cu", 0.0, 8.052, 28.178], ["Cu", 1.264, 19.54, 28.425], ["Cu", 0.0, 10.528, 28.604], ["Cu", 1.264, 1.506, 28.863], ["Cu", 0.0, 13.004, 29.043], ["Cu", 1.264, 4.006, 29.294], ["Cu", 0.0, 15.485, 29.484], ["Cu", 1.264, 6.495, 29.723], ["Cu", 0.0, 17.975, 29.929], ["Cu", 1.264, 8.979, 30.16], ["Cu", 0.0, 20.481, 30.388]], "upper_crystal": {"fills_the_heights_above_A": 30.487, "vectors_A": [[2.5284, 0.0, 0.0], [0.0, 20.5406, 0.0], [-1.2642, -9.0254, 0.2201]], "atoms_A": [["Cu", 1.264, -2.855, 24.435]]}}, "notes_on_the_results": {"doubts": ["The bicrystal in which it was searched was distorted even in its grains' middles, so thicker grains may have another form.", "An atom moved by 0.2 Å in the last relaxation, so this form differs from the bicrystal's."]}, "run_times": ["r²SCAN relaxation between two leads, in our DFT code (194 atoms): 486 s on 32 vCPUs (AMD EPYC).", "r²SCAN transmission in our DFT code, in which at least one calculation stopped for want of memory: 552 s on 32 vCPUs (AMD EPYC).", "r²SCAN transmission in our DFT code (266 atoms): 531 s on one H100.", "PBEsol transmission in our DFT code, in which at least one calculation stopped for want of memory (266 atoms): 706 s on 32 vCPUs (AMD EPYC).", "PBEsol transmission in our DFT code (266 atoms): 610 s on one H100.", "LAK transmission in our DFT code, in which at least one calculation stopped for want of memory: 142 s on 32 vCPUs (AMD EPYC).", "LAK transmission in our DFT code (266 atoms): 645 s on one H100."]}